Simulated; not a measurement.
{"formula": "CaMnOSe", "space_group": "Cmc2_1", "property": "altermagnetism and spin splitting", "method": {"name": "r²SCAN", "program": "dft", "known_error": "Its classing of a given order agreed with a second analysis for all 137 antiferromagnets in our tests, so it is as sure as the calculated order and structure."}, "notes": ["The remaining notes are on the crystal's structure and ground state.", "r²SCAN can choose the wrong magnetic order, or give one to a crystal that really has none."], "caution": "The crystal's structure or ground state is in some doubt; see the notes after the results.", "values": {"is_altermagnet": false, "largest_spin_moment_within_a_sphere_μB": 3.73, "best_other_order_less_best_altermagnet_meV_per_magnetic_atom": -41}, "structure": {"cell": {"a": 3.882, "b": 13.528, "c": 5.949}, "sites": [["Ca", "4a", 0, 0.1629, 0], ["Mn", "4a", 0, 0.4504, 0.1204], ["O", "4a", 0, 0.4262, 0.4495], ["Se", "4a", 0, 0.162, 0.4951]], "relaxed_in": "r²SCAN", "starting_structure": "a calculated one from the Open Quantum Materials Database"}, "ground_state": {"method": "r²SCAN", "program": "dft", "energy_above_hull_meV_per_atom": 0, "magnetic_order": "antiferromagnetic"}, "notes_on_the_results": {"notes": ["In the calculated order, spins are opposed in all of the Mn–Mn pairs at 3.26 Å and in all at 3.88 Å. The real crystal's pattern can be another.", "It isn't an altermagnet, since a translation takes one spin's atoms to the other's, which makes the two spins' bands the same at every k-point. Of the orders that were searched, the best altermagnet lies 41 meV per Mn higher. That compares the best order of each sort on the structure and k-points of the search's rougher runs, and so leaves out what each gains by relaxing.", "The remaining notes are on the crystal's structure and ground state.", "Without a U, the gap in r²SCAN of a compound with moments on an open d shell can be several times too narrow."]}}